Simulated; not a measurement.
{"formula": "C6H2Br2ClF", "space_group": "P2_1/c", "property": "refractive index and optical absorption", "method": {"name": "r²SCAN+rVV10 by independent particles, moved to HSE06's gap, without excitons, local fields, phonons or spin–orbit coupling", "program": "dft", "known_error": "In our tests on three crystals of molecules or rare-gas atoms the refractive index was 6 to 9% too high, partly because their relaxed cells are denser than the measured ones."}, "notes": ["Local fields, which are strong in a molecule or a molecular ion, would lower the index most along its bonds, and can halve the birefringence.", "The onsets rest on HSE06's gap, which is too narrow in such crystals, and leave out excitons, which lower a real edge and so take back much of that error, or reverse it. In our two tests, that gap lay 0.3 and 0.4 eV above the measured edge of absorption.", "The remaining notes are on the crystal's structure and ground state.", "In a crystal of molecules, the gap in r²SCAN+rVV10 was typically 35 to 45% narrower than by G₀W₀ in our tests."], "structure": {"cell": {"a": 3.827, "b": 13.329, "c": 14.256, "beta": 93.18}, "sites": [["C", "4e", 0.0683, 0.2149, 0.1629], ["C", "4e", 0.094, 0.2109, 0.5954], ["C", "4e", 0.1869, 0.2303, 0.2564], ["C", "4e", 0.2455, 0.1206, 0.6229], ["C", "4e", 0.3381, 0.1769, 0.7803], ["C", "4e", 0.3703, 0.1018, 0.714], ["H", "4e", 0.0021, 0.2228, 0.5231], ["H", "4e", 0.4899, 0.0304, 0.7323], ["Br", "4e", 0.125, 0.5902, 0.3753], ["Br", "4e", 0.4911, 0.6497, 0.5955], ["Cl", "4e", 0.1475, 0.1382, 0.3395], ["F", "4e", 0.2754, 0.0486, 0.5583]], "relaxed_in": "r²SCAN+rVV10", "starting_structure": "a measured one from the Crystallography Open Database"}, "values": {"refractive_index_at_long_wavelengths": 1.85, "electronic_permittivity": 3.44, "refractive_index_at_589_nm": 1.9, "refractive_index_at_589_nm_by_polarisation": {"at 15° from a": 1.65, "along b": 1.99, "at 18° from c": 2.05}, "birefringence_at_long_wavelengths": 0.359, "birefringence_at_589_nm": 0.399, "abbe_number": 24, "onset_of_direct_absorption_at_1_per_μm_eV": 4.82, "onset_above_band_gap_eV": 0.15, "onset_of_direct_absorption_at_10_per_μm_eV": 4.89, "direct_absorption_at_589_nm_per_μm": 0, "efficiency_of_an_ideal_solar_cell_0.5_μm_thick_by_direct_absorption_percent": 0.0}, "ground_state": {"method": "r²SCAN+rVV10", "program": "dft", "energy_above_hull_meV_per_atom": 244, "magnetic_order": "none"}, "notes_on_the_results": {"notes": ["Every transition is moved up by 0.84 eV, which makes the least direct gap 4.82 eV, as in HSE06. The band gap in HSE06 is 4.67 eV, and without phonons nothing is absorbed between the two.", "The transition across r²SCAN+rVV10's least direct gap, at Γ, is weak: its Kane energy 2|p|²/m is 0.73 eV, as a mean over polarisations. That is summed over the 3 transitions within about 0.03 eV of the lowest. The first transition at that point whose mean Kane energy is 1 eV or more lies 0.10 eV higher. But absorption is strong just above that gap, so the transition across the least direct gap doesn't describe the edge.", "Some polarisation reaches 1 per μm at 4.82 eV, and at 5.02 eV all of them do, a spread of 0.20 eV. The first polarisation lies at 44° from c and the last at 37° from a, 87° apart.", "Up to 12 eV, the mean ε₂, smoothed by 0.1 eV, has peaks of 7.4 at 5.7 eV, 1.8 at 6.8 eV, 2.0 at 7.8 eV and 4.1 at 10.4 eV."]}, "run_times": {"this_property": ["HSE06 single point with band energies (48 atoms, 10 k-points, bands at 6 k-points): 30 s on 32 vCPUs (Intel Xeon).", "r²SCAN+rVV10 single point with independent-particle optics (48 atoms, 28 k-points, 14-point k-mesh for the optics, 259 bands, k·p interpolation between the k-points): 89 s on 16 vCPUs (Intel Xeon).", "r²SCAN+rVV10 single point with independent-particle optics (48 atoms, 28 k-points, 1 k-point for the optics, 85 empty bands): 38 s on 16 vCPUs (Intel Xeon).", "Together these used 50 vCPU-minutes."]}}